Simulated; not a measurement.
{"formula": "Tm2SiI2", "space_group": "R-3m", "property": "band gap", "method": {"name": "HSE06, without phonons or spin–orbit coupling", "program": "our DFT code", "known_error": "We have no test on a narrow gap among heavy atoms with 4f electrons in the core, and in our tests on 56 compounds of Tl, Pb or Bi, HSE06 without spin–orbit coupling missed the measured gap by 0.5 eV on average, and was usually too wide."}, "notes": ["Real 4f levels can lie within the gap, and absorb light below it.", "Coordinates of k are in the reciprocal axes of the conventional cell.", "The remaining notes are on the crystal's structure and ground state.", "Tm is calculated as trivalent, with its 4f electrons held in the core, so their moment and levels are left out. Its PAW file is pslibrary's, regenerated with an added f projector that was set by agreement with VASP.", "Tm's empty 4f level may really lie below the conduction band, and narrow the gap. Tm is really divalent in salts such as its diiodide, but is held trivalent here. So this crystal may really lie above a mixture that holds Tm²⁺.", "The ground state's values with spin–orbit coupling are our DFT code's without it, plus the changes that VASP finds in r²SCAN, since our DFT code can't add it with our PAW files that hold 4f electrons in the core."], "caution": "Some of these results are doubtful; see the notes after them.", "structure": {"cell": {"a": 4.137, "c": 31.324}, "sites": [["Tm", "6c", 0, 0, 0.3816], ["Si", "3a", 0, 0, 0], ["I", "6c", 0, 0, 0.2219]], "relaxed_in": "r²SCAN+rVV10", "starting_structure": "a calculated one, made by putting other elements into a structure from the Materials Project or the Crystallography Open Database and relaxing it with the learned potential PET-OMat"}, "values": {"band_gap_eV": 0.4, "gap_type": "indirect", "valence_top_at": "Γ", "conduction_bottom_at": "zone-boundary point k = (0.5, 0, 0.5)", "least_direct_gap_eV": 0.91, "least_direct_gap_at": "zone-boundary point k = (0.5, 0, 0.5)", "band_gap_with_spin_orbit_eV": null}, "ground_state": {"method": "r²SCAN+rVV10", "program": "our DFT code", "energy_above_hull_meV_per_atom": 0, "band_gap_eV": 0.2, "band_gap_with_spin_orbit_eV": 0.12, "magnetic_order_without_4f_moments": "none"}, "notes_on_the_results": {"notes": ["The gap with spin–orbit coupling isn't calculated, since our PAW files with 4f electrons in the core are only scalar-relativistic. The change that VASP finds in the ground state's gap can't stand in for it, since that gap is closed or may be inverted.", "Spin–orbit coupling, which is left out, may narrow this gap, or close or invert one so narrow."]}, "run_times": {"this_property": ["Our DFT code, HSE06 single point with band energies, 2 runs (5 atoms, 100 k-points): 51 s (bands at 2 k-points) and 2.3 min (bands at 6 k-points) on 16 vCPUs (Intel Xeon)."]}}